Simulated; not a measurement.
{"formula": "Mg5Ag5Zn2", "space_group": "R-3m", "property": "optical response and colour of a metal", "method": {"name": "r²SCAN", "program": "dft", "known_error": "In our tests on 21 metals, its reflectance near 633 nm missed the measured one by 4 percentage points in the median, but by 19 to 28 in copper, TiN and AuAl₂, and in an earlier test by 38 in VN."}, "notes": ["The spectrum is that of independent particles, without local fields or spin–orbit coupling. The free electrons' damping isn't calculated, but taken as 0.1 eV. The transitions between bands are smeared by 0.1 eV, and their lifetimes, which would smooth peaks and dips, are left out.", "A reflectance is a flat surface's at normal incidence, and the colour is that of its mirror reflection in daylight. They and ε are means over polarisations. The film is free-standing and has that mean ε, and the sunlight is AM1.5G. The sphere is far smaller than the wavelength, and a value for a range is a mean over photon energy. The dip is the lowest clear local minimum from 390 to 750 nm, and its place is only rough.", "r²SCAN puts the filled d bands of Ag too high, so any transitions from them begin too low, in a true metal by some tenths of an eV.", "The lowest plasmon is taken as the first energy at which ε₁ rises through zero with an ε₂ under 2, or under 5 if that zero is sharp. The strongest peak of energy loss can lie far higher. Over 8 eV ε₁ often grazes zero, so the plasmon can be many eV wide, and another zero could have counted. Its energy hasn't been tested against measurement."], "values": {"unscreened_plasma_energy_of_free_electrons_eV": 6.83, "least_unscreened_plasma_energy_over_polarisations_eV": 5.64, "polarisation_of_plasmon_and_onset": "across c", "lowest_plasmon_eV": 8.69, "interband_onset_eV": null, "reflectance_percent": {"450 nm": 71, "550 nm": 61, "633 nm": 71, "650 nm": 75}, "permittivity_at_633_nm": {"ε1": -11, "ε2": 10}, "dip_in_reflectance": {"wavelength_nm": 580, "reflectance_percent": 57}, "interband_ε2": {"0.5 eV": 114, "0.75 eV": 62, "1 eV": 37, "1.25 eV": 18, "1.5 eV": 9.3, "2 eV": 10, "3 eV": 8.7, "5 eV": 2.1}, "plasmonic_quality_−ε1/ε2_at_633_nm": 1.1, "colour_CIELAB": {"L*": 83, "a*": 4, "b*": -7, "C*": 8}, "sunlight_absorbed_by_an_opaque_piece_percent": 21, "daylight_through_a_10_nm_film_percent": 27, "width_of_hyperbolic_range_eV": 0.0, "absorption_of_a_small_sphere_in_water_um2_per_um3": {"400 to 700 nm": 15, "700 to 1350 nm": 2.0}, "mean_interband_ε2_from_800_to_2500_nm": 42}, "structure": {"cell": {"a": 4.582, "c": 35.85}, "sites": [["Mg", "3a", 0, 0, 0], ["Mg", "6c", 0, 0, 0.1925], ["Mg", "6c", 0, 0, 0.2761], ["Ag", "3b", 0, 0, 0.5], ["Ag", "6c", 0, 0, 0.1083], ["Ag", "6c", 0, 0, 0.3545], ["Zn", "6c", 0, 0, 0.4272]], "relaxed_in": "r²SCAN", "starting_structure": "a calculated one from the Alexandria database"}, "ground_state": {"method": "r²SCAN", "program": "dft", "energy_above_hull_meV_per_atom": 59, "magnetic_order": "none"}, "notes_on_the_results": {"notes": ["The free electrons' plasma energy is 6.83 eV (7.4 across c and 5.6 along c). The plasmon is given for light polarised across c, where the crystal conducts best. With the transitions between bands, the lowest plasmon lies at 8.69 eV, where that polarisation's ε₁ rises through zero and ε₂, with the free electrons' part, is 1.4.", "Up to 8 eV, the mean ε₂ of the transitions between bands has a local peak of 16 at 2.4 eV. For light polarised across c, the ε₂ of the transitions between bands is already over 1 at 0.3 eV, the lowest energy that is looked at, so no onset is given. A clear window, in which it stays under 1 just above the plasmon, is looked for only where the plasmon lies under 5 eV.", "Between 0.5 and 5 eV, a small sphere of it in water absorbs with its most prominent peak at 4.67 eV, where its cross-section for each volume is 251 μm² per μm³ and ε is −3.4 + 1.7i. The sphere's plasmon needs ε₁ near −3.5 and a small ε₂."]}, "run_times": {"this_property": ["r²SCAN single point with independent-particle optics (12 atoms, 392 k-points, 151 bands, k·p interpolation between the k-points): 92 s on 4 vCPUs (AMD EPYC)."]}}